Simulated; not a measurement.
{"molecule": "Ni(OAc)", "what": "The cross section and rate for the ionisation of (acetato)nickel by electrons, with its polarisability, in the gas", "formula": "C2H3NiO2", "ligands": {"OAc": "acetato"}, "about": "Each species is calculated as one molecule in vacuum, in its lowest form found. Molecules are chosen to fill series, and some have never been made.", "series": ["The ions of M(OAc), in the gas", "The ions of NiX, in the gas"], "method": {"structure": "The lowest form found of the neutral, a doublet, from starts that the learned potential OrbMol-v2 proposed. It was relaxed in ωB97X-D3(BJ), in PySCF.", "cross_section": "The binary-encounter-Bethe (BEB) model of Kim and Rudd (Phys. Rev. A 50, 3954), a formula with no fitted constant, on the binding and kinetic energies of Hartree–Fock orbitals from PySCF 2.15.1. Those are in def2-TZVP. The level with the largest share (98%) of the orbital that ωB97X-D3(BJ)'s ion lacks is moved to ωB97M-V's vertical ionisation energy, as is any that lies above that, and the others keep Hartree–Fock's energies, which are often too deep. The rates depend strongly on those levels, so they're rougher than the peak. It's the total over all the ions that a collision gives, but leaves out excitation followed by autoionisation. Orbitals of like energies are listed together. Atoms beyond Ne have that basis uncontracted, and SBKJC core potentials, after Huo and Kim (Chem. Phys. Lett. 319, 576). Ionisation from those cores is left out.", "on_G₀W₀'s_levels": "The same sum, on ωB97X-D3(BJ)'s orbitals in that basis, with their binding energies from PySCF's G₀W₀ (density-fitted, by analytic continuation), and with no level moved. Each estimates a band of the photoelectron spectrum, without spin–orbit coupling, though beyond about 20 eV a real band often breaks up into satellites. Levels that DFT puts deeper than 40 eV only keep DFT's energies, and are marked so. A level's make-up is Löwdin's, in the free atoms' orbitals. Each spin has levels of its own, which only roughly stand for the ion's multiplets.", "dipole_and_polarisability": "ωB97M-V without its VV10 term, in PySCF, with all electrons in x2c-TZVPPall and diffuse functions. The polarisability is the electronic part alone, from the dipole in small static fields."}, "checks_against_measurements": ["On 1 measured peak cross section of a transition metal's compound, BEB on Hartree–Fock's levels is off by 0.30 Å² (2.0%), but that is too few to judge. BEB on G₀W₀'s levels is off by 9.7%.", "The rates, and the cross sections away from the peak, aren't checked.", "On 23 measured first photoelectron bands of transition metals' compounds (mostly closed shells), G₀W₀ is off by a mean of 0.25 eV (2.6%) and at most 0.7 eV, which passes the limit of 5% that was set beforehand. Their deeper levels aren't checked.", "On 16 measured polarisabilities (of hydrides, halides, three metallocenes and OsO4), ωB97M-V is off by a mean of 0.31 Å³ (3.6%), which passes the limit of 6% that was set beforehand, as do its trends. It had no case like this one, so this counts as unchecked."], "vertical_ionisation_energy_eV": {"ωB97M-V": 8.13, "PBE0-D3(BJ)": 8.0, "r²SCAN-D4": 7.9, "B2GP-PLYP-D3(BJ)": 8.57, "CCSD(T)": 8.29}, "Hartree–Fock_orbitals_[binding_eV,kinetic_eV,electrons]": [[10.1, 194.5, 1, "moved to the ionisation energy"], [10.8, 145.2, 1], [11.1, 101.0, 1], [11.2, 87.8, 1], [11.3, 214.0, 1], [11.7, 127.7, 1], [11.9, 66.1, 1], [12.1, 139.4, 1], [12.3, 75.5, 1], [12.6, 210.7, 2], [13.1, 154.0, 1], [13.1, 204.4, 1], [13.4, 225.6, 1], [14.4, 43.8, 1], [14.5, 56.6, 1], [14.8, 35.9, 1], [14.8, 68.6, 1], [15.2, 145.1, 1], [16.6, 39.0, 2], [17.4, 53.4, 2], [17.7, 55.9, 1], [17.7, 81.4, 1], [19.8, 59.0, 2], [26.9, 38.5, 2], [34.9, 77.0, 2], [38.2, 67.2, 2], [82.6, 124.5, 3], [85.0, 125.2, 1], [87.1, 125.7, 2], [128.6, 65.7, 1], [131.8, 66.0, 1], [307.0, 436.0, 4], [558.2, 794.4, 4]], "BEB_cross_section_Å²": {"10 eV": 0.0487, "12 eV": 0.18, "15 eV": 0.867, "20 eV": 2.62, "30 eV": 5.63, "50 eV": 8.68, "70 eV": 9.83, "100 eV": 10.3, "200 eV": 9.23, "500 eV": 6.13, "1000 eV": 3.93}, "its_peak": {"eV": 103, "Å²": 10.3}, "BEB_rate_coefficient_for_Maxwellian_electrons_m³_per_s": {"kT = 2 eV": {"value": 1.5e-16, "with_the_methods'_highest_and_lowest_ionisation_energies": [1.4e-16, 1.6e-16]}, "kT = 3 eV": {"value": 1.3e-15, "with_the_methods'_highest_and_lowest_ionisation_energies": [1.3e-15, 1.3e-15]}, "kT = 5 eV": {"value": 9.6e-15, "with_the_methods'_highest_and_lowest_ionisation_energies": [9.4e-15, 9.7e-15]}, "kT = 10 eV": {"value": 5.6e-14, "with_the_methods'_highest_and_lowest_ionisation_energies": [5.6e-14, 5.6e-14]}}, "on_G₀W₀'s_levels": {"G₀W₀_levels_[binding_eV,kinetic_eV,electrons,make-up]": [[7.8, 195.3, 1, "86% Ni 3d"], [8.4, 218.3, 2, "92% Ni 3d"], [9.1, 145.0, 1, "59% O 2p, 37% Ni 3d"], [9.1, 207.3, 2, "84% Ni 3d"], [9.3, 226.7, 2, "96% Ni 3d"], [9.9, 229.5, 1, "96% Ni 3d"], [10.7, 74.2, 2, "90% O 2p"], [10.9, 92.0, 1, "79% O 2p, 20% Ni 3d"], [11.3, 61.8, 1, "62% O 2p, 21% C 2p"], [11.4, 69.7, 1, "57% O 2p, 22% C 2p"], [11.8, 155.6, 1, "54% Ni 3d, 43% O 2p"], [13.5, 41.2, 2, "42% C 2p, 30% O 2p"], [14.1, 39.2, 2, "45% C 2p, 30% H 1s"], [15.6, 36.9, 2, "52% C 2p, 32% O 2p"], [15.8, 54.1, 3, "50% O 2p, 28% C 2p"], [15.9, 59.7, 1, "54% O 2p, 20% C 2p"], [17.9, 56.9, 2, "34% O 2p"], [23.8, 39.4, 2, "48% C 2s, 25% H 1s"], [29.6, 78.4, 2, "68% O 2s, 29% C 2p"], [32.7, 67.7, 2, "54% O 2s, 26% C 2s"], [71.8, 124.7, 4, "100% Ni 3p", "DFT's"], [73.7, 125.3, 2, "100% Ni 3p", "DFT's"], [113.2, 65.7, 2, "100% Ni 3s", "DFT's"], [281.0, 435.5, 4, "99% C 1s", "DFT's"], [522.3, 793.8, 4, "100% O 1s", "DFT's"]], "BEB_cross_section_Å²": {"8 eV": 0.00404, "10 eV": 0.214, "12 eV": 0.745, "15 eV": 1.9, "20 eV": 4.31, "30 eV": 7.9, "50 eV": 11.3, "70 eV": 12.5, "100 eV": 12.8, "200 eV": 11.2, "500 eV": 7.38, "1000 eV": 4.72}, "its_peak": {"eV": 94, "Å²": 12.8}, "BEB_rate_coefficient_for_Maxwellian_electrons_m³_per_s": {"kT = 2 eV": 3.9e-16, "kT = 3 eV": 2.8e-15, "kT = 5 eV": 1.6e-14, "kT = 10 eV": 8.2e-14}, "agreement": "Its first level, at 7.84 eV, is 4% below ωB97M-V's vertical ionisation energy without its spin–orbit shift. Its peak is 25% above that on Hartree–Fock's levels, and its rate at kT = 3 eV is 110% above theirs."}, "in_ωB97M-V": {"dipole_moment_D": 1.88, "mean_polarisability_Å³": 8.16}, "atoms_in_ωB97X-D3(BJ)_Å": "Ni 0.000 0.000 0.000; O 0.115 0.480 -1.945; C 1.348 0.195 -1.872; C 2.231 0.350 -3.081; O 1.841 -0.199 -0.772; H 3.060 -0.355 -3.036; H 1.651 0.216 -3.993; H 2.641 1.364 -3.077", "run_times": ["ωB97X-D3(BJ) relaxations of a neutral species, with its vibrations, and its single points in four functionals and with spin–orbit coupling, and its ions at that structure, its Hartree–Fock orbitals and its dipole in small fields, in PySCF (8 atoms): 1,530 s on 4 vCPUs (AMD EPYC).", "ωB97X-D3(BJ) single points of a neutral and its cation, with the neutral's Hartree–Fock orbitals and G0W0 levels, in PySCF (8 atoms): 171 s on 4 vCPUs (Intel Xeon)."]}